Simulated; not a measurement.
{"formula": "Mg3TeSe2", "space_group": "Cc", "property": "point defect", "of": {"defect": "F on Te's site"}, "method": {"name": "HSE06 supercell at one k-point, with the atoms held where r²SCAN+rVV10 left them after a search in PBEsol, and corrected for its size", "program": "VASP 6.6.1, with our DFT code for the band gap and the permittivities, and pydefect 0.10.1 for the correction", "known_error": "Twenty donors' levels were 0.13 eV from measured ones on average, but the eight deeper than 0.1 eV were 0.3 off and the worst 1.2."}, "notes": ["Charges from +1 to −1 were calculated, in a supercell of 48 atoms whose images lie 11.4 Å apart. There, at one mean-value k-point, away from Γ, VASP relaxed twelve defect structures with PBEsol, and then, with r²SCAN+rVV10, the best at each charge that the defect held. A relaxation stops, often at its first step in the second functional, once it is predicted to gain under 4 meV more in the first or 8 meV in the second, and that gain is counted. One that runs out of steps may have up to 50 meV left. The size correction (after Kumagai and Oba) uses a static permittivity of 6.9 to 7.0 by axis.", "Only the nearest neighbours are listed, so longer bonds may be left out.", "The remaining notes are on the crystal's structure and ground state.", "The gap in r²SCAN+rVV10 is typically 20 to 30% too narrow, by our tests.", "With spin–orbit coupling a gap in r²SCAN+rVV10 is usually too narrow, so it needn't be nearer the real one than the gap without."], "caution": "Some of these results are doubtful; see the notes after them.", "values": {"host_band_gap_eV": 3.24, "stable_charges": [1, 0, -1], "transition_levels": [{"charges": "+1/0", "above_valence_band_eV": 2.6, "below_conduction_band_eV": 0.65}, {"charges": "0/-1", "above_valence_band_eV": 2.65, "below_conduction_band_eV": 0.59}]}, "structure": {"cell": {"a": 7.461, "b": 12.939, "c": 7.452, "beta": 109.3}, "sites": [["Mg", "4a", 0, 0.0824, 0], ["Mg", "4a", 0.0262, 0.239, 0.5018], ["Mg", "4a", 0.031, 0.4057, 0.0222], ["Te", "4a", 0.3934, 0.086, 0.1308], ["Se", "4a", 0.3928, 0.2544, 0.6339], ["Se", "4a", 0.3947, 0.4175, 0.1332]], "relaxed_in": "r²SCAN+rVV10", "starting_structure": "a calculated one from the Alexandria database"}, "ground_state": {"method": "r²SCAN+rVV10", "program": "our DFT code", "energy_above_hull_meV_per_atom": 27, "magnetic_order": "none"}, "notes_on_the_results": {"notes": ["VASP then ran HSE06 on three of the defect's structures and on the perfect cell, with the atoms held. Those are the states that were stable in r²SCAN or might become so, and the hybrid hasn't tested any other charge. The valence-band top is the perfect cell's highest level, moved by r²SCAN's step from its k-point to the true top, and the gap of 3.2 eV is HSE06's by our DFT code. These values leave out spin–orbit coupling, which narrows the ground state's gap by 0.13 eV.", "As the Fermi level rises through the gap, the defect's charge goes from +1 to 0, then −1. (+1/0) lies 2.60 eV above the valence-band top and 0.65 eV below the conduction-band bottom. (0/−1) lies 2.65 eV above the valence-band top and 0.59 eV below the conduction-band bottom.", "Counting from the valence-band top, the study from r²SCAN+rVV10's energies, in the same gap, has (+1/0) at 2.44 eV; (0/−1) at 2.69 eV.", "At a charge of +1, it has 2 Mg at 1.94 Å, where Te had 4 Mg at 2.77 Å (of which 2 Mg are now 3.94 to 4.19 Å away), and lies 1.0 Å off the site. At a charge of 0, with one unpaired electron and 49% of the atoms' spin on two Mg and one Se, it has 2 Mg at 1.93 Å, where Te had 4 Mg at 2.77 Å (of which 2 Mg are now 3.33 to 3.60 Å away), and lies 1.2 Å off the site. At a charge of −1, it has 2 Mg at 1.90 Å, where Te had 4 Mg at 2.77 Å (of which 2 Mg are now 3.41 to 3.62 Å away), and lies 1.6 Å off the site, and 2 Mg atoms have moved 0.6 to 0.7 Å towards the defect's site.", "The charge 0 is stable by only 0.02 eV, which is within this method's error, so it may not be stable at all. HSE06 often makes so wide a gap too narrow, by a few tenths of an eV or, in the widest, by over 2 eV, so levels may lie further from one edge or both than is given, and one just inside the true gap may be missed."]}, "run_times": {"this_property": ["Our DFT code, r²SCAN single point, 2 runs (12 atoms): 14 s (3×3×3 k-mesh) and 37 s (5×5×5 k-mesh) on 4 vCPUs (AMD EPYC).", "Our DFT code, r²SCAN single point with band energies (12 atoms, 3×3×3 k-mesh, bands at 77 k-points): 17 s on 16 vCPUs (AMD EPYC).", "Our DFT code, r²SCAN single point with band energies, 2 runs (12 atoms): 19 s (3×3×3 k-mesh, bands at 10 k-points) and 27 s (4×4×4 k-mesh, bands at 4 k-points) on 4 vCPUs (AMD EPYC).", "Our DFT code, HSE06 single point with band energies (12 atoms, 3×3×3 k-mesh, bands at 2 k-points): 2.1 min on 16 vCPUs (AMD EPYC).", "Our DFT code, r²SCAN DFPT Γ-point phonons, permittivity and Born charges with their ground state (12 atoms, 3×3×3 k-mesh, further k-points of its own for the field's response): 74 s on 16 vCPUs (AMD EPYC).", "pydefect, finite-size charge corrections, 13 runs: 2 to 3 s each on 4 vCPUs (AMD EPYC), summing to 33 s.", "Its runs, timed or not, include those on the perfect crystal, and the semilocal search for the defect's structures."]}}